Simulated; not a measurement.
{"formula": "TaNiGe", "space_group": "Pnma", "property": "pair of antisites", "of": {"defect": "Ge and Ni on each other's sites", "charge": 0}, "method": {"name": "r²SCAN supercell, relaxed in a fixed cell", "program": "dft", "known_error": "It wasn't checked against measurement; in our tests larger cells changed it by up to 0.52 eV, and may change it by more where the two atoms aren't neighbours or leave their sites."}, "notes": ["Two nearby atoms of unlike elements, from among Ge, Ni and Ta, were exchanged in a supercell of 48 atoms that repeats every 9.5 Å, and all atoms were relaxed in the fixed cell.", "The values leave out spin–orbit coupling."], "values": {"energy_to_exchange_two_nearby_atoms_eV": 2.27}, "structure": {"cell": {"a": 6.26, "b": 3.746, "c": 7.15}, "sites": [["Ta", "4c", 0.0146, 0.25, 0.1763], ["Ni", "4c", 0.1636, 0.25, 0.5738], ["Ge", "4c", 0.2857, 0.25, 0.8866]], "relaxed_in": "r²SCAN", "starting_structure": "a calculated one from the Materials Project"}, "ground_state": {"method": "r²SCAN", "program": "dft", "energy_above_hull_meV_per_atom": 0, "magnetic_order": "none"}, "notes_on_the_results": {"notes": ["The cheapest pair is Ge–Ni (2.32 Å), whose exchange takes 2.27 eV.", "The mean distance to the atoms that were nearest to each site goes from 2.35 to 2.37 Å with Ni on Ge's site (3 Ni and 1 Ge, which end at 2.26 to 2.47 Å) and from 2.35 to 2.49 Å with Ge on Ni's site (1 Ni and 3 Ge, which end at 2.26 to 2.63 Å).", "A learned potential (PET-OMat) gave DFT its first guesses, and found no other low minimum by pushing the atoms around this pair, leaving aside any in which it goes back. Also relaxed: Ge–Ni (2.38 Å), 0.17 eV higher; Ni–Ta (2.83 Å), 0.20 eV higher; Ge–Ni (2.36 Å), 0.22 eV higher; Ni–Ta (2.99 Å), 0.80 eV higher. That comparison is only on the relaxation's coarser k-points. Further pairs were relaxed only with that potential, which puts Ni–Ta (2.82 Å), Ni–Ta (2.85 Å), Ge–Ta (2.71 Å) and 2 more higher, though it can misrank them."]}, "run_times": {"this_property": ["The learned potential PET-OMat, relaxations of a supercell with an antisite pair (48 atoms, 10 defect positions): 28 s on 16 vCPUs (Intel Xeon).", "r²SCAN relaxation in a fixed cell, 6 runs (48 atoms, 3×3×3 k-mesh): from 30 s to 1.7 min (both of those: 5 steps) on 16 vCPUs, summing to 7.0 min.", "r²SCAN single point, 11 runs (48 atoms): from 57 s (3×3×3 k-mesh, spin-polarised) to 5.0 min (6×6×6 k-mesh) on 16 vCPUs (Intel Xeon), summing to 20 min.", "r²SCAN single point, 2 runs (12 atoms): 10 s (108 k-points) and 43 s (864 k-points) on 4 vCPUs (Intel Xeon).", "Together these used 7.5 vCPU-hours.", "Its runs, timed or not, include those on the perfect crystal."]}}